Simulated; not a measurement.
{"formula": "C2H4AlCl4Cu", "space_group": "Pna2_1", "property": "point defect", "of": {"defect": "H vacancy", "site": ["H", "4a", 0.0347, 0.7757, 0.3645]}, "method": {"name": "r²SCAN+rVV10 supercell at one k-point, searched from several starting structures in PBEsol, corrected for its size, and set against HSE06's band edges", "program": "VASP 6.6.1, with our DFT code for the band edges and the permittivity, and pydefect 0.10.1 for the correction"}, "notes": ["The remaining notes are on the crystal's structure and ground state.", "r²SCAN binds monovalent Cu in halides too weakly against divalent Cu and the metal, by 0.3 to 0.5 eV for each Cu atom in our tests against measurement. So it makes the real CuCl, CuBr and CuI unstable, and halides with less Cu too stable.", "r²SCAN+rVV10 puts Cu's and Ag's filled d levels too high, so such a compound's gap is typically 1 to 2 eV too narrow, and can close."], "caution": "Some of these results are doubtful; see the notes after them.", "values": {"stable_charges": null, "transition_levels": null, "formation_energy_with_fermi_level_at_valence_band_top_eV": null, "formation_energy_with_fermi_level_in_mid_gap_eV": null}, "structure": {"cell": {"a": 7.172, "b": 15.785, "c": 6.921}, "sites": [["Cu", "4a", 0.0766, 0.0823, 0], ["Al", "4a", 0.187, 0.1295, 0.509], ["C", "4a", 0.0639, 0.8058, 0.5023], ["C", "4a", 0.1886, 0.8717, 0.5156], ["H", "4a", 0.0175, 0.7722, 0.6306], ["H", "4a", 0.0347, 0.7757, 0.3645], ["H", "4a", 0.2409, 0.3956, 0.8879], ["H", "4a", 0.2566, 0.3917, 0.1545], ["Cl", "4a", 0.0808, 0.9366, 0.0133], ["Cl", "4a", 0.1327, 0.2607, 0.5071], ["Cl", "4a", 0.1683, 0.5902, 0.2672], ["Cl", "4a", 0.1671, 0.5888, 0.7548]], "relaxed_in": "r²SCAN+rVV10", "starting_structure": "a measured one from the Crystallography Open Database"}, "ground_state": {"method": "r²SCAN+rVV10", "program": "our DFT code", "energy_above_hull_meV_per_atom": 63, "magnetic_order": "none"}, "notes_on_the_results": {"notes": ["Charges from +3 to −1 were calculated, in a supercell of 96 atoms whose images lie 10.0 Å apart. There, at one mean-value k-point, away from Γ, VASP relaxed eleven defect structures with PBEsol, and then, with r²SCAN+rVV10, the best at each charge that the defect held. A relaxation stops, often at its first step in the second functional, once it is predicted to gain under 4 meV more in the first or 8 meV in the second, and that gain is counted. One that runs out of steps may have up to 50 meV left. The size correction (after Kumagai and Oba) uses a static permittivity taken as 3.5 to 15.1 by axis. In our DFT code's perturbation theory with r²SCAN a polar vibration is too near zero in frequency to fix the permittivity, and that vibration is taken as real and very soft. Of two sites it is on the one that is lowest at a charge of +1, by 1.22 eV in PBEsol. Its other charges were started only there, and on another site its levels may differ. Of the four sites that H has, only three were calculated.", "The band edges are HSE06's, by our DFT code, 5.4 eV apart. Aligned by the mean electrostatic potential, HSE06's valence-band top lies 1.08 eV below r²SCAN+rVV10's, and its conduction-band bottom 0.42 eV above r²SCAN+rVV10's, whose gap is 3.87 eV with the supercell's settings. Unless it is said below, a deep level stays put while those edges move, so its depth changes by that edge's shift.", "The defect's levels aren't settled, since at a charge of +3 the whole cell rearranged. Started from the same rearrangement, the perfect supercell gains nothing that matters in PBEsol, so the rearrangement is the defect's own, and reaches too far for this cell.", "The study goes on without counting those runs of the defect, so none of the numbers below is settled. That leaves no calculated state at a charge of +3, though one there may be stable. It may lie far lower, so any formation energy below may be far too high, and any charge beyond those that were calculated is a guess. As the Fermi level rises through the gap, the defect's charge goes from +1 to 0, then −1. (+1/0) lies 1.95 eV above the valence-band top and 3.43 eV below the conduction-band bottom. (0/−1) lies 2.24 eV above the valence-band top and 3.14 eV below the conduction-band bottom.", "At a charge of +1, one H atom nearby moves 1.5 Å, to lie between two empty sites, and then has 1 C at 1.09 Å, while one other H atom moves 1.2 Å towards the site, and one C and one Cl have formed a bond of 1.81 Å. At a charge of 0, with one unpaired electron and 63% of the atoms' spin on one C, one H atom nearby moves 1.3 Å, to lie between two empty sites, and then has 1 C at 1.09 Å, while one other H atom moves 0.8 Å towards the site. At a charge of −1, one H atom nearby moves 1.5 Å, into the empty site (so that the vacancy is then on that atom's site), and then has 1 C at 1.10 Å, while one other H atom moves 1.0 Å towards the site.", "Formation energy, not settled: 1.68 eV with the Fermi level in mid-gap (0.18 eV at the valence-band top and −1.01 eV at the conduction-band bottom), with a chemical potential, counted from the element at 0 K, of −0.32 eV for H, in equilibrium with elemental C and solid CH₄ from the Materials Project. By these energies the crystal can't form from Cl₂ and H₂ at 1000 K and 1 bar (−1.20 eV for Cl and −0.71 eV for H), so, of the growths that its competing phases allow, the one that needs the least of those gases is taken, whether or not it is the best. Where the energy is below zero, the defect would form until it had moved the Fermi level. These energies put the crystal 63 meV per atom above its competing phases of other formulas, so it is taken as level with them, which narrows the chemical potentials' range or fixes them.", "At a charge of 0 the defect can capture an electron from the conduction-band bottom, which frees 3.14 eV. Its luminescence isn't settled, since its levels aren't, so these numbers are only for information. The atoms then move, by 8.8 amu^½ Å in mass-weighted distance, and give 2.59 eV to phonons, so the emission peaks at 0.54 eV. Of that relaxation, 0.34 eV is the correction for the cell's size, mostly for the ions' polarisation beyond it. The motion and its forces are only those within the cell. By the forces that set off that motion, the phonons' mean energy is 49 meV, and so the Huang–Rhys factor is 53. That makes the band 0.84 eV wide at half its height in the cold, and 0.98 eV at 300 K. The two states' parabolas cross 0.03 eV up, which is the classical barrier to capture without light. Any error in HSE06's gap passes into these energies.", "At a charge of +3 at least one starting structure didn't settle, or rearranged the whole cell, and is left out. It didn't settle on every site, so a lower one may have been missed.", "At a charge of −1 the vacancy has moved from the site that is named to a neighbouring one, which may be of another kind. Only the nearest neighbours are listed, so longer bonds may be left out.", "The remaining notes are on the crystal's structure and ground state.", "Its volume ends 6% smaller than in the measured structure from which it began. The calculation leaves out thermal and zero-point expansion."], "on_the_method": {"known_error": "This sort of defect wasn't checked systematically, but donors' levels deeper than 0.1 eV were 0.4 eV from measured ones on average, and anion vacancies' 0.6 eV; formation energies were 0.5 eV off for Schottky and Frenkel pairs, nearly all in halides, and a like calculation of neutral oxygen vacancies was 0.8 eV off."}}, "run_times": {"this_property": ["Our DFT code, r²SCAN single point (48 atoms, 18 k-points): 24 s on 4 vCPUs (AMD EPYC).", "Our DFT code, r²SCAN single point (48 atoms, 60 k-points): 30 s on 16 vCPUs (AMD EPYC).", "Our DFT code, r²SCAN single point with band energies, 3 runs (48 atoms): from 21 s (18 k-points, bands at 16 k-points) to 35 s (18 k-points, bands at 37 k-points) on 16 vCPUs, summing to 88 s.", "Our DFT code, HSE06 single point with band energies (48 atoms, 8 k-points, bands at 1 k-point): 2.8 min on 32 vCPUs (Intel Xeon).", "Our DFT code, r²SCAN DFPT Γ-point phonons, permittivity and Born charges with their ground state (48 atoms, 18 k-points, further k-points of its own for the field's response): 5.1 min on 16 vCPUs (Intel Xeon).", "pydefect, finite-size charge corrections, 10 runs: 2 to 5 s each on 4 vCPUs (AMD EPYC), summing to 33 s.", "Its runs, timed or not, include those on the perfect crystal, and any on an element, but not those behind its hull of competing phases."]}}